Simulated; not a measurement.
{"formula": "CdZnS2", "space_group": "Pmc2_1", "property": "electronic permittivity and Born charges", "method": {"name": "HSE06 perturbation theory, with the ions held, on the structure from r²SCAN", "program": "dft", "known_error": "In our tests of HSE06 on 19 crystals without moments, the electronic permittivity was typically 2% from the measured one, and at worst 35% too low."}, "notes": ["The indices and the reflectance, at normal incidence, hold well below the gap and above the vibrations, and the polarisability is by Clausius and Mossotti's relation. A single permittivity is a mean over directions, and the single index and the reflectance follow from the mean electronic permittivity. The principal indices are listed lowest first, and the birefringence is their spread.", "Tensors have x along a and y in the plane of a and b, and a Born tensor is that of the atom at its site's listed position, with a row for each direction of the field. An element's sites are numbered in the structure's order.", "The structure's stability wasn't tested in HSE06.", "The remaining notes are on the crystal's structure and ground state.", "The gap in r²SCAN is typically 20 to 30% too narrow, by our tests."], "values": {"electronic_permittivity": 5.13, "refractive_index": 2.26, "principal_refractive_indices": [2.247, 2.266, 2.281], "birefringence": 0.034, "reflectance_below_the_gap": 0.15, "electronic_polarisability_Å3_per_formula_unit": 12.3, "electronic_permittivity_tensor": [[5.05, 0, 0], [0, 5.13, 0], [0, 0, 5.2]], "born_charges_e": [{"site": "Cd", "mean": 2.15, "tensor": [[2.02, 0, 0], [0, 2.2, -0.05], [0, 0, 2.24]]}, {"site": "Zn", "mean": 2.04, "tensor": [[2.1, 0, 0], [0, 1.94, -0.06], [0, 0.01, 2.09]]}, {"site": "S1", "mean": -2.11, "tensor": [[-2.17, 0, 0], [0, -2.06, -0.05], [0, -0.02, -2.09]]}, {"site": "S2", "mean": -2.09, "tensor": [[-1.95, 0, 0], [0, -2.08, -0.07], [0, -0.06, -2.23]]}]}, "structure": {"cell": {"a": 3.951, "b": 6.937, "c": 6.516}, "sites": [["Cd", "2a", 0, 0.1718, 0], ["Zn", "2b", 0.5, 0.338, 0.4961], ["S", "2a", 0, 0.1803, 0.3903], ["S", "2b", 0.5, 0.3533, 0.8548]], "relaxed_in": "r²SCAN", "starting_structure": "a calculated one from the Alexandria database"}, "ground_state": {"method": "r²SCAN", "program": "dft", "energy_above_hull_meV_per_atom": 13, "magnetic_order": "none"}, "run_times": {"this_property": ["HSE06 single point (8 atoms, 24 k-points): 10 s on 16 vCPUs (AMD EPYC).", "HSE06 DFPT permittivity and Born charges with their ground state (8 atoms, 24 k-points, 360-point k-mesh for the field's response in a reduced basis, 12-point k-mesh for the exact exchange in that response): 10 min on 32 vCPUs (AMD EPYC).", "Together these used 5.5 vCPU-hours."]}}